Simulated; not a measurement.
{"formula": "ScRh", "space_group": "Pm-3m", "property": "relaxed structure and ground state", "method": {"name": "BLYP", "program": "dft", "in_general": "The crystal is relaxed with density functional theory in a plane-wave PAW code, using BLYP, a GGA functional, with spin. DFT starts from a learned potential's guess (PET-MAD or PET-OMat) where that lies near the starting structure, and from the starting structure too where the guess goes far. A few collinear magnetic orders are tried wherever a moment survives, and the relaxation keeps the starting symmetry unless such an order lowers it. All this is at 0 K, for perfectly ordered crystals, without zero-point energy, spin–orbit coupling, a Hubbard U or long-range dispersion forces."}, "structure": {"cell": {"a": 3.269}, "sites": [["Sc", "1a", 0, 0, 0], ["Rh", "1b", 0.5, 0.5, 0.5]], "relaxed_in": "BLYP", "starting_structure": "a measured one from the Crystallography Open Database", "before_relaxation": {"space_group": "Pm-3m", "cell": {"a": 3.204}, "sites": [["Sc", "1a", 0, 0, 0], ["Rh", "1b", 0.5, 0.5, 0.5]]}}, "values": {"volume_Å3_per_atom": 17.47, "density_g_per_cm3": 7.03, "formation_energy_eV_per_atom": -1.105, "band_gap_eV": 0.0, "magnetic_order": "none"}, "measured": ["Measured at an unlisted temperature: a = 3.204 Å (Dwight et al., Acta Crystallographica 18, 835, 1965; COD 2310892). The relaxed volume is 6.2% larger."], "notes_on_the_results": {"notes": ["Relaxed ScRh: space group Pm-3m, 2 atoms in the primitive cell, 17.47 Å³ per atom, 7.03 g/cm³", "Neighbours: Sc has 8 Rh at 2.83 Å and 6 Sc at 3.27 Å. Rh has 8 Sc at 2.83 Å and 6 Rh at 3.27 Å.", "Formation energy: −1.105 eV per atom, from hcp Sc (space group P6_3/mmc) and fcc Rh (space group Fm-3m).", "Magnetism: no moments. No lower state came from starting with parallel spins.", "Band gap (BLYP): none, so it is a metal. The density of states at the Fermi level, averaged over about 0.1 eV, is 0.36 per eV per atom."]}, "run_times": {"this_calculation": ["BLYP single point, 4 runs (2 atoms): from 3 s (256 k-points, spin-polarised) to 6 s (1,458 k-points, spin-polarised, light settings) on 4 vCPUs (Intel Xeon), summing to 16 s.", "BLYP relaxation, 2 runs (2 atoms): 5 s (2,916 k-points, 5 steps) and 6 s (6,912 k-points, 4 steps) on 4 vCPUs (Intel Xeon).", "BLYP single point with band energies (2 atoms, 1,372 k-points, bands at 204 k-points): 5 s on 4 vCPUs (Intel Xeon).", "Together these used 2.1 vCPU-minutes."]}}